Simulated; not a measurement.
{"formula": "ScRh2Sb", "space_group": "I4/mmm", "property": "relaxed structure and formation energy", "method": {"name": "r²SCAN", "program": "dft", "known_error": "On compounds other than oxides and halides in our tests, it missed measured formation enthalpies by 0.06 eV per atom and volumes by 1.6% on average. Its competing phases and elements may have used any of our builds. Put on one zero, their energies agreed within 0.13 meV per atom in nine of ten, but about one magnetic run in fifty ended in another state."}, "notes": ["A learned potential took the relaxation's first steps, and DFT finished it. No distortion of lower symmetry was looked for, except any that an order of spins or orbitals brings, so the crystal may be unstable against one.", "The values with spin–orbit coupling rest on a further run, with no atom moved. All the others leave it out.", "The hull is built from a list of measured and predicted phases of these elements, in the same method. Most of those were relaxed by a learned potential and then loosely by DFT, which in a few left the potential's cell as it was.", "In our tests the cohesive energies of 22 transition metals missed by 0.4 eV per atom on average, and a compound carries its elements' errors in proportion.", "The states at the Fermi level are averaged over about 0.1 eV.", "The formation energy is relative to hcp Sc (ferromagnetic in r²SCAN, unlike the real metal; the moments lower that metal by about 40 meV per Sc atom), fcc Rh and rhombohedral Sb."], "structure": {"cell": {"a": 4.212, "c": 7.41}, "sites": [["Sc", "2a", 0, 0, 0], ["Rh", "4d", 0, 0.5, 0.25], ["Sb", "2b", 0, 0, 0.5]], "relaxed_in": "r²SCAN", "before_relaxation": {"source": "a calculated one from the Open Quantum Materials Database", "space_group": "I4/mmm", "cell": {"a": 4.268, "c": 7.317}, "sites": [["Sc", "2a", 0, 0, 0], ["Rh", "4d", 0, 0.5, 0.25], ["Sb", "2b", 0, 0, 0.5]]}}, "values": {"formation_energy_eV_per_atom": -0.865, "energy_above_hull_meV_per_atom": 25, "cohesive_energy_eV_per_atom": 5.23, "band_gap_eV": 0.0, "states_at_fermi_level_per_eV_per_atom": 0.37, "unenhanced_sommerfeld_coefficient_mJ_per_K2_per_mol_of_atoms": 0.86, "density_g_per_cm3": 9.41, "volume_Å3_per_atom": 16.44, "magnetic_order": "none", "formation_energy_with_spin_orbit_eV_per_atom": -0.859, "band_gap_with_spin_orbit_eV": 0.0, "states_at_fermi_level_with_spin_orbit_per_eV_per_atom": 0.36, "dimensions_of_bonding": 3, "is_polar": false, "nearest_neighbours_Å": {"Rh–Sb": 2.8, "Sc–Rh": 2.8}, "neighbours": {"Sc": "8 Rh at 2.80 Å and 4 Sb at 2.98 Å [cuboctahedron]", "Rh": "4 Sc at 2.80 Å, 4 Sb at 2.80 Å and 4 Rh at 2.98 Å [cuboctahedron]", "Sb": "8 Rh at 2.80 Å and 4 Sc at 2.98 Å [cuboctahedron]"}, "lowest_mixture_of_other_formulas": [{"formula": "Sc2Rh5Sb", "space_group": "Pbam", "share_of_atoms": 0.5, "formation_energy_eV_per_atom": -0.864, "structure_is_from": "Alexandria"}, {"formula": "ScRhSb", "space_group": "F-43m", "share_of_atoms": 0.375, "formation_energy_eV_per_atom": -1.05, "structure_is_from": "OQMD"}, {"formula": "RhSb", "space_group": "Pnma", "share_of_atoms": 0.125, "formation_energy_eV_per_atom": -0.524, "structure_is_from": "the Materials Project"}], "energy_above_that_mixture_meV_per_atom": 25}, "notes_on_the_results": {"notes": ["Another structure of this formula, one from the Materials Project in space group Fm-3m, lies 41 meV per atom above the crystal.", "No lower state came from starting with parallel spins."]}, "run_times": {"relaxation_and_ground_state": ["The learned potential PET-MAD, first guess at the structure, which DFT may not use (4 atoms): 11 s on 4 vCPUs (AMD EPYC).", "r²SCAN single point, 4 runs (4 atoms): from 7 s (600 k-points, light settings) to 9 s (128 k-points, spin-polarised) on 4 vCPUs (AMD EPYC), summing to 32 s.", "r²SCAN relaxation (4 atoms, 600 k-points, 6 steps): 14 s on 4 vCPUs (AMD EPYC).", "r²SCAN relaxation (4 atoms, 3,456 k-points, 5 steps): 11 s on 16 vCPUs (AMD EPYC).", "r²SCAN single point with band energies (4 atoms, 800 k-points, bands at 301 k-points): 13 s on 4 vCPUs (AMD EPYC).", "r²SCAN single point with density of states (4 atoms, 2,000 k-points): 15 s on 4 vCPUs (AMD EPYC).", "r²SCAN+SOC single point with density of states (4 atoms, 2,000 k-points): 14 s on 16 vCPUs (AMD EPYC).", "Together these used 12 vCPU-minutes."]}}